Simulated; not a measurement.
{"formula": "Li2Pt3B", "space_group": "P4_332", "property": "relaxed structure and ground state", "method": {"name": "BLYP", "program": "dft", "in_general": "The crystal is relaxed with density functional theory in a plane-wave PAW code, using BLYP, a GGA functional, with spin. DFT starts from a learned potential's guess (PET-MAD or PET-OMat) where that lies near the starting structure, and from the starting structure too where the guess goes far. A few collinear magnetic orders are tried wherever a moment survives, and the relaxation keeps the starting symmetry unless such an order lowers it. All this is at 0 K, for perfectly ordered crystals, without zero-point energy, spin–orbit coupling, a Hubbard U or long-range dispersion forces."}, "values": {"volume_Å3_per_atom": 13.94, "density_g_per_cm3": 12.11, "formation_energy_eV_per_atom": -0.675, "band_gap_eV": 0.0, "magnetic_order": "none"}, "structure": {"cell": {"a": 6.942}, "sites": [["Li", "8c", 0.4478, 0.4478, 0.4478], ["Pt", "12d", 0.125, 0.6876, 0.5624], ["B", "4a", 0.125, 0.125, 0.125]], "relaxed_in": "BLYP", "starting_structure": "a measured one from the Crystallography Open Database", "before_relaxation": {"space_group": "P4_332", "cell": {"a": 6.755}, "sites": [["Li", "8c", 0.457, 0.457, 0.457], ["Pt", "12d", 0.125, 0.6921, 0.5579], ["B", "4a", 0.125, 0.125, 0.125]]}}, "measured": ["Measured at an unlisted temperature: a = 6.755 Å (Eibenstein and Jung, Journal of Solid State Chemistry, 1997; COD 1511225). The relaxed volume is 8.5% larger. In the measured cell, the relaxed fractional coordinates put every atom within 0.11 Å of its measured place. One Pt atom's 2 nearest Li in the measured crystal lie at a mean of 2.63 Å, and in the relaxed one the same atoms lie at a mean of 2.82 Å. Either the calculation or the measurement may be at fault, since published coordinates are often much less sure than the cell."], "notes_on_the_results": {"notes": ["Relaxed Li₂Pt₃B: space group P4_332, 24 atoms in the primitive cell, 13.94 Å³ per atom, 12.11 g/cm³", "Neighbours: Li has 3 Li at 2.65 Å and 9 Pt (3 at 2.81, 3 at 2.88 and 3 at 2.90 Å). Pt has 2 B at 2.21 Å (148° apart), 4 Pt at 2.81 Å and 6 Li (2 at 2.81, 2 at 2.88 and 2 at 2.90 Å). B has 6 Pt at 2.21 Å.", "Formation energy: −0.675 eV per atom, from bcc Li (space group Im-3m), fcc Pt (space group Fm-3m) and α-rhombohedral B (space group R-3m).", "Magnetism: no moments. No lower state came from starting with parallel spins.", "Band gap (BLYP): none, so it is a metal. The density of states at the Fermi level, averaged over about 0.1 eV, is 0.30 per eV per atom."]}, "run_times": {"this_calculation": ["BLYP single point, 5 runs (24 atoms): from 6 s (5×5×5 k-mesh, light settings) to 22 s (32 k-points, spin-polarised) on 4 vCPUs, summing to 65 s.", "BLYP relaxation (24 atoms, 128 k-points, 6 steps): 16 s on 16 vCPUs (AMD EPYC).", "BLYP single point with band energies (24 atoms, 128 k-points, bands at 48 k-points): 19 s on 16 vCPUs (AMD EPYC).", "Together these used 14 vCPU-minutes."]}}